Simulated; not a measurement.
{"formula": "KAg2InF6", "space_group": "P2_1/c", "property": "band gap", "method": {"name": "HSE06, without phonons or spin–orbit coupling, but for the values that name the coupling", "program": "dft", "known_error": "In our tests on 80 compounds of Cu or Ag, HSE06 missed the measured gap by 0.35 eV on average, and was usually too narrow."}, "notes": ["HSE06's band edges were sought on its k-mesh, at points where the ground state's bands lie at or near their edges, and where its own levels pointed to a narrower gap. So a place that symmetry doesn't fix is usually taken from those bands, and is only rough.", "Coordinates of k are in the reciprocal axes of the conventional cell."], "values": {"band_gap_eV": 3.66, "gap_type": "indirect", "valence_top_at": "near k = (0.36, 0, −0.55)", "conduction_bottom_at": "Γ", "least_direct_gap_eV": 3.74, "least_direct_gap_at": "Γ", "band_gap_with_spin_orbit_eV": 3.58}, "structure": {"cell": {"a": 5.958, "b": 6.313, "c": 10.245, "beta": 123.95}, "sites": [["K", "2a", 0, 0, 0], ["Ag", "4e", 0.22, 0.0477, 0.7349], ["In", "2d", 0.5, 0, 0.5], ["F", "4e", 0.1654, 0.1562, 0.4628], ["F", "4e", 0.2459, 0.7365, 0.3938], ["F", "4e", 0.4125, 0.11, 0.2834]], "relaxed_in": "r²SCAN", "starting_structure": "a calculated one from the Alexandria database"}, "ground_state": {"method": "r²SCAN", "program": "dft", "energy_above_hull_meV_per_atom": 22, "band_gap_eV": 2.17, "magnetic_order": "none"}, "notes_on_the_results": {"notes": ["The gap with spin–orbit coupling is HSE06's, less the 0.08 eV that the coupling takes from the gap in r²SCAN on this structure."]}, "run_times": {"this_property": ["HSE06 single point with band energies (20 atoms, 36 k-points, bands at 7 k-points): 43 s on 16 vCPUs (Intel Xeon).", "r²SCAN+SOC single point with band energies (20 atoms, 36 k-points, with a search for the band edges over many further k-points): 24 s on 16 vCPUs (Intel Xeon).", "Together these used 18 vCPU-minutes.", "Of these, the runs added for a study of the band edges with spin–orbit coupling (methods run: r²SCAN+SOC) used 6.4 vCPU-minutes.", "A calculation may also rest on runs that weren't added for it."]}}